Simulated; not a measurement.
{"film": "amorphous In–Ga–Zn oxide (In:Ga:Zn = 4:1:1)", "defect": "one H in an oxygen vacancy", "method": "Plane-wave PAW DFT in VASP 6.6.1, with the potentials In_d, Ga_d_GW, Zn, O and H, at 450 eV, in a periodic amorphous cell of about 72 metal atoms, made self-consistent at the one k-point (¼, ¼, ¼). Each run begins with a rough one in PBEsol, which in a charged cell gives a BRMIX warning, as it starts from neutral atoms. Every run is a single point at a structure that r²SCAN relaxed in our DFT code, in a cell that a learned potential had quenched. A defect's structure is a minimum from a search about one site. It needn't be the lowest there, nor its charge the stable one. The cell has one defect for about 100 O, and a uniform background cancels any charge. Its O are matched to the perfect film's by the least movement, which also names any vacant site, and a distance from the defect is from the nearest of that site and its H. r²SCAN and LAK are meta-GGAs, and HSE06 is a screened hybrid. A shift is a core electron's binding energy, as XPS sees it, less its element's mean in the perfect cell. An initial-state shift has no hole, and is that of the depth of r²SCAN's 1s level, for the metals too. A shift with the hole comes from the cost in total energy of taking an electron from one atom's O 1s, In 3d, Ga 2p or Zn 2p shell and out of the cell, while the valence electrons relax, without spin, and the atoms and the other core electrons are held. That cost less the 1s level's depth is set against its mean over eight O, or two atoms of that metal, drawn at random from the perfect cell, and the difference is added to the initial-state shift. A defect's cell is aligned with the perfect one on the levels of the half of the atoms that lie furthest from the defect. The atoms described are any hydroxyl's O, the nearest metal to any H on metal and, where electrons are trapped, the nearby metal or pair of metals whose spheres gain most s electrons in r²SCAN. Beside an H, those must also match the metals that hold the electrons in our DFT code. If that leaves no O or no metal, the most changed one is added, which is that within 4 Å whose 1s level the defect moves most, up or down. In, Ga and Zn count as bonded to O within 2.65, 2.35 and 2.5 Å, and to H within 2.45, 2.2 and 2.25, and H to O within 1.3.", "film's_making": "The film is modelled by 7 cubic, periodic and stoichiometric cells of 174 atoms, with no surface and no hydrogen of their own. A learned potential cooled each from a melt, at 10 K/ps from 1,900 to 700 K, at no pressure. 1 more of this film's cells was dropped for beginning to crystallise. r²SCAN relaxed the cells to zero pressure, though a cube keeps a shear stress of about 1 GPa, and aged them: it put a vacancy (neutral, and +2) or a proton at each O, or a hydride beside each metal atom, relaxed, undid that and relaxed again, and kept any form that was over 0.04 eV lower with no O–O or metal–metal bond. A wider search can still find lower ones. A sputtered or ALD film isn't made so, and its structure may differ.", "known_errors": "An initial-state shift can have the wrong sign beside a defect: in our first 450 or so defects, r²SCAN's hole added 0.4 to 1.0 eV at a hydroxyl, and took 0.3 to 1.0 eV from a metal with trapped electrons, 0.2 ± 0.1 from a hydride's metal and 0.1 ± 0.2 from an O beside a vacancy. Beside a charged defect that was alone, with no free carriers, the shifts would be roughly 0.2 eV higher for each positive charge and lower for each negative one, which can be 100% of them, and that isn't added. The few drawn atoms leave the zero of the shifts with a hole unsure by about 0.04 eV, or 8% of a shift of 0.5 eV. In five defects' cells, a cutoff of 600 eV or four k-points moved r²SCAN's shifts by at most 0.01 eV, or 2% of their mean size. Between gases, such shifts were within about 5% of those of PySCF with all electrons, though each metal had only two or three gases. No larger cell was tried, and no second code has repeated a film.", "lab_check": "Against hydroxyls' measured O 1s shifts in eight crystalline hydroxides and oxyhydroxides, r²SCAN's were 14% (0.16 eV) off on average, mostly too small, which passes our bar of 25%. LAK's and HSE06's were 12% off. In amorphous InGaZnO₄, ZnGa₂O₄ and ZnAl₂O₄, seven separations of O 1s from a metal's line, less the same in that metal's own oxide, were 92% (0.23 eV) off in r²SCAN, which misses that bar, though the sources themselves scatter by 0.1 to 0.3 eV. The shifts of metal–metal bonds in GaSe and InSe had the right sign and were 33% too small, but are too few for a test. No shift at a vacancy or a hydride was checked.", "series": "XPS shifts: single H atoms in oxygen vacancies in amorphous In–Ga–Zn oxide (In:Ga:Zn = 4:1:1)", "cell": {"name": "cell 2, site 136", "atoms_with_no_defect": "In48 Ga12 Zn12 O102", "side_Å": 13.23, "film's_density_g/cm³": 6.37}, "charge": "+1", "hydrogen_is": "H on metal", "metals_about_the_vacant_site_in_the_perfect_film": "In4", "atoms_within_4_Å_of_the_defect_or_described_below,_by_their_numbers_in_this_cell,_xyz_in_Å": "the vacant site: 0.25 0.03 0.14; H 173: 0.00 0.00 0.00; In 31: -0.91 -1.13 -1.04; In 35: 0.84 2.24 -0.10; O 126: 1.89 1.12 1.47; O 114: 1.52 -1.59 1.42; In 27: 2.83 -0.27 0.07; In 8: 0.64 -0.09 2.72; O 135: -0.97 2.28 0.89; O 162: 2.25 1.19 -1.43; O 131: -2.34 0.40 -1.52; O 138: 0.32 -0.62 -2.87; O 156: 0.18 -2.98 -1.09; In 30: -2.70 1.91 -0.22; O 140: -2.46 -1.97 1.07; In 41: 0.66 1.37 -3.13; O 98: 0.07 2.96 -1.94; O 99: 3.03 -1.78 -1.46; In 44: 0.99 -3.57 0.75; Zn 68: 1.42 -2.43 -2.61; O 167: -2.50 -2.14 -2.01; O 113: -0.42 1.33 3.84", "atoms": [{"line": "O 1s of atom 126", "is": "the most changed O within 4 Å", "neighbours_(and_how_many_O_each_metal_has)": "In at 2.13 Å (5 O), In at 2.17 Å (6 O), In at 2.19 Å (5 O), In at 2.19 Å (6 O)", "from_the_defect_Å": 2.37, "in_the_perfect_film": "In at 2.10 Å (6 O), In at 2.13 Å (6 O), In at 2.23 Å (6 O), In at 2.27 Å (6 O)", "moved_from_there_Å": 0.21, "initial-state_shift_in_r²SCAN_eV": 0.57, "of_which_the_change_from_the_perfect_film_eV": 0.7, "shift_with_the_hole_eV": {"r²SCAN": 0.33, "LAK": 0.31, "HSE06": 0.36}}, {"line": "In 3d of atom 31", "is": "the nearest metal to an H on metal", "neighbours": "O at 2.12, 2.15, 2.15 and 2.26 Å; H at 1.79 Å; nearest metal Ga at 3.08 Å", "from_the_defect_Å": 1.79, "in_the_perfect_film": "O at 2.05, 2.13, 2.14, 2.14, 2.29 and 2.63 Å; nearest metal Ga at 3.08 Å", "moved_from_there_Å": 0.07, "initial-state_shift_in_r²SCAN_eV": 0.27, "of_which_the_change_from_the_perfect_film_eV": 0.41, "shift_with_the_hole_eV": {"r²SCAN": 0.09, "LAK": 0.09, "HSE06": 0.08}}], "other_atoms_within_4_Å": {"columns": "the atom (and its neighbours), its distance from the defect in Å, its initial-state shift in r²SCAN, and the change in that from the perfect film, in eV", "rows": ["In 35 (5 O and 1 H, was 6 O) 2.30 0.09 0.51", "O 114 (In4) 2.42 0.17 0.34", "In 27 (6 O) 2.60 0.57 0.43", "In 8 (5 O, was 6 O) 2.60 0.20 0.25", "O 135 (In2Ga) 2.63 0.32 0.35", "O 162 (In3Ga) 2.79 0.69 0.36", "O 131 (In2Ga) 2.82 -0.03 -0.01", "O 138 (In2Zn2) 2.95 0.19 0.14", "O 156 (In3Zn) 3.18 0.23 0.10", "In 30 (4 O) 3.31 -0.22 0.04", "O 140 (In3, was In4) 3.33 0.04 -0.04", "In 41 (5 O) 3.48 0.47 0.09", "O 98 (In3) 3.54 0.44 0.21", "O 99 (In2GaZn) 3.68 0.19 0.07", "In 44 (5 O) 3.72 0.10 0.12", "Zn 68 (5 O, was 6 O) 3.84 -0.16 0.13", "O 167 (In3Ga) 3.86 0.03 0.02", "O 113 (In2Zn) 3.98 -0.14 0.18"]}, "initial-state_shifts_in_r²SCAN_of_the_cell's_101_O": {"mean_change_from_the_perfect_film_of_the_12_within_4_Å_eV": 0.2, "greatest_eV": {"here": 0.94, "at_the_same_sites_in_the_perfect_film": 0.87}, "number_over_+0.8_eV": {"here": 1, "at_the_same_sites_in_the_perfect_film": 1}}, "rough_addition_to_the_shifts_beside_the_defect_if_it_were_alone,_with_no_background_or_free_carriers,_as_a_point_charge_in_the_film's_calculated_static_permittivity_eV": 0.18, "mean_seconds_for_one_hole_on_16_vCPUs,_with_the_last_two_starting_from_r²SCAN's_orbitals": {"the start in PBEsol": 262, "r²SCAN": 432, "LAK": 497, "HSE06": 2600}, "run_times": ["r²SCAN ground state, with core levels and field gradients, in VASP, 2 runs (174 atoms): 733 to 924 s each on 16 vCPUs (AMD EPYC, Intel Xeon).", "single points with a core hole in r²SCAN, then LAK, then HSE06, in VASP, 2 runs (174 atoms): 3,413 to 4,173 s each on 16 vCPUs (AMD EPYC).", "LAK ground state, with core levels and field gradients, in VASP (174 atoms): 715 s on 16 vCPUs (Intel Xeon).", "HSE06 ground state, with core levels and field gradients, in VASP (174 atoms): 3,928 s on 16 vCPUs (Intel Xeon)."]}